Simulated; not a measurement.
{"formula": "Ni2P3O10", "space_group": "P2_1/m", "property": "effective masses", "method": {"name": "r²SCAN+U without spin–orbit coupling or phonons, as the bare bands' conductivity masses, averaged over each edge's carriers at 300 K", "program": "The DFT code and BoltzTraP2 26.3.1"}, "notes": ["A carrier's mass is the harmonic mean over directions.", "The distance to the next band is the least at one k-point, among the states within 0.1 eV of the edge.", "The moments are held in their order, which a real crystal may have lost at 300 K. Another order, even of nearly the same energy, can halve or double a heavy mass.", "Values are capped at 50 mₑ. A heavier mass is only rough, and the interpolation's noise can make it far too light.", "These masses can depend strongly on the U, and with the same U two codes differed by a quarter in one of our tests. Real carriers in such a crystal may hop as small polarons, which are left out.", "The remaining notes are on the crystal's structure and ground state.", "In our tests on oxides of divalent Mn or Ni, the gap in r²SCAN with a U was mostly too narrow, by up to 1.8 eV.", "r²SCAN+U can choose the wrong magnetic order, or give one to a crystal that really has none."], "caution": "Some of these results are doubtful; see the notes after them.", "structure": {"cell": {"a": 4.631, "b": 8.304, "c": 8.91, "beta": 98.31}, "sites": [["Ni", "4f", 0.0475, 0.0675, 0.3385], ["P", "2e", 0.3406, 0.25, 0.8132], ["P", "2e", 0.4865, 0.25, 0.1462], ["P", "2e", 0.6081, 0.25, 0.537], ["O", "2e", 0.2959, 0.25, 0.4546], ["O", "2e", 0.5392, 0.25, 0.9749], ["O", "2e", 0.6009, 0.25, 0.7143], ["O", "2e", 0.7924, 0.25, 0.2351], ["O", "4f", 0.1794, 0.0951, 0.7921], ["O", "4f", 0.2287, 0.5959, 0.4927], ["O", "4f", 0.3074, 0.1024, 0.1757]], "relaxed_in": "r²SCAN+U (U = 2.4 eV on Ni)", "starting_structure": "a calculated one from the Materials Project"}, "values": {"electron_mass_mₑ": 7.3, "electron_masses_by_direction_mₑ": {"along b": 2.8, "at 3° from a": 19, "at 3° from the normal to the ab plane": "over 50"}, "electron_density_of_states_mass_mₑ": 11, "effective_density_of_conduction_states_at_300_K_per_cm3": 9.3e+20, "distance_to_the_next_conduction_band_of_its_spin_eV": 0.0, "hole_mass_mₑ": 8.4, "hole_masses_by_direction_mₑ": {"along b": 3.1, "at 19° from c": 37, "at 19° from the normal to the bc plane": "over 50"}, "hole_density_of_states_mass_mₑ": 10, "effective_density_of_valence_states_at_300_K_per_cm3": 7.9e+20, "distance_to_the_next_valence_band_of_its_spin_eV": 0.0}, "ground_state": {"method": "r²SCAN+U", "program": "dft", "energy_above_hull_meV_per_atom": 66, "magnetic_order": "antiferromagnetic"}, "notes_on_the_results": {"notes": ["Electrons: 2.83 mₑ along b, 19.3 at 3° from a and 140 at 3° from the normal to the ab plane, with a harmonic mean of 7.27. Their density-of-states mass, with all bands and valleys, is 11.1 mₑ. At the edge's own wavevector, the next band of its spin lies 0.01 eV higher. Among the states within 0.1 eV of the edge, that vertical distance falls to zero.", "Holes: 3.15 mₑ along b, 37.1 at 19° from c and 87 at 19° from the normal to the bc plane, with a harmonic mean of 8.42. Their density-of-states mass, with all bands and valleys, is 9.99 mₑ. At the edge's own wavevector, the next band of its spin lies 0.03 eV lower. Among the states within 0.1 eV of the edge, that vertical distance falls to zero.", "The gap of these bands, 0.25 eV, is well under HSE06's, 1.17, but HSE06 can overstate the gaps of such compounds, so either may be the nearer.", "The real crystal may be a metal, without these band edges.", "The magnetic cell is twice as large as the crystal's primitive cell. That folds the bands, so the next band can be the same one, brought from another wavevector."], "on_the_method": {"known_error": "We have no test on magnets or on bands as narrow as its electrons' and holes', whose masses depend strongly on the functional and the U, and whose real carriers often hop as small polarons."}}, "run_times": {"this_property": ["r²SCAN+U single point with band energies, 8 runs (60 atoms, 64 k-points, spin-polarised): from 63 s (bands at 2 k-points) to 4.8 min (bands at 160 k-points) on 16 vCPUs (AMD EPYC), summing to 27 min.", "BoltzTraP2, band interpolation and Boltzmann transport (60 atoms, 24 bands, 198 irreducible k-points): 7 s on 4 vCPUs (AMD EPYC).", "Together these used 7.1 vCPU-hours."]}}